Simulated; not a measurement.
{"formula": "LiW6CCl18", "space_group": "P1", "property": "refractive index and optical absorption", "method": {"name": "r²SCAN+U by independent particles, moved to HSE06's gap, without excitons, local fields, phonons or spin–orbit coupling", "program": "dft", "known_error": "We have no test on magnets, and in our tests on 54 other crystals with direct gaps over 1.2 eV, it missed the refractive index measured below the gap by 3% on average."}, "notes": ["In a magnet one shift for all transitions is crude, and those within an ion's own shell, which colour many such crystals, are missing. If p, d or f levels of W form a band edge, spin–orbit coupling mixes them, which can brighten a weak or forbidden transition, though not one that parity forbids, and can shrink the spread between polarisations.", "Spin–orbit coupling, which is left out, may change the gap and this spectrum.", "The onsets share the error of HSE06's gap. In our one test on a magnet of a 4d or 5d metal HSE06's gap was about 2 eV wider than the measured one, and in 44 magnetic insulators of 3d metals it missed by 0.7 eV on average.", "Coordinates of k are in the reciprocal axes of the conventional cell.", "The remaining notes are on the crystal's structure and ground state.", "A non-collinear magnetic order, of which none was calculated, may be lower.", "The gap in r²SCAN+U may be too narrow, but a U on Mo or W can also open a gap in a crystal that is really a metal.", "The magnetic orders were compared without spin–orbit coupling, which is strong on W, and can change which is lowest.", "r²SCAN+U can choose the wrong magnetic order, or give one to a crystal that really has none.", "With a U, an order of the d orbitals can distort a crystal far more than it really does."], "caution": "The crystal's structure or ground state is in some doubt; see the notes after the results.", "structure": {"cell": {"a": 9.241, "b": 9.25, "c": 17.337, "alpha": 90.3, "beta": 90.19, "gamma": 119.74}, "sites": [["Li", "1a", 0, 0, 0], ["Li", "1a", 0.005, 0.9955, 0.5002], ["W", "1a", 0.1595, 0.4339, 0.8352], ["W", "1a", 0.1592, 0.4412, 0.6676], ["W", "1a", 0.2774, 0.8051, 0.8332], ["W", "1a", 0.2809, 0.8133, 0.6654], ["W", "1a", 0.4516, 0.2728, 0.3359], ["W", "1a", 0.4555, 0.2677, 0.168], ["W", "1a", 0.5286, 0.6804, 0.8344], ["W", "1a", 0.5324, 0.6963, 0.6669], ["W", "1a", 0.702, 0.1498, 0.3325], ["W", "1a", 0.7084, 0.1484, 0.1647], ["W", "1a", 0.8187, 0.523, 0.3351], ["W", "1a", 0.8298, 0.5177, 0.1676], ["C", "1a", 0.3322, 0.6473, 0.7506], ["C", "1a", 0.6682, 0.3222, 0.2506], ["Cl", "1a", 0.0086, 0.7631, 0.408], ["Cl", "1a", 0.0221, 0.7544, 0.0964], ["Cl", "1a", 0.0518, 0.7744, 0.7496], ["Cl", "1a", 0.0603, 0.5797, 0.2549], ["Cl", "1a", 0.0869, 0.5975, 0.5784], ["Cl", "1a", 0.0889, 0.596, 0.9221], ["Cl", "1a", 0.195, 0.2444, 0.7488], ["Cl", "1a", 0.2111, 0.2239, 0.41], ["Cl", "1a", 0.2139, 0.2192, 0.0943], ["Cl", "1a", 0.2275, 0.9965, 0.907], ["Cl", "1a", 0.2301, 0.0036, 0.5913], ["Cl", "1a", 0.2621, 0.0436, 0.2507], ["Cl", "1a", 0.3734, 0.4658, 0.5802], ["Cl", "1a", 0.3742, 0.4537, 0.9223], ["Cl", "1a", 0.3935, 0.4484, 0.2501], ["Cl", "1a", 0.4568, 0.0463, 0.7521], ["Cl", "1a", 0.4747, 0.0795, 0.4217], ["Cl", "1a", 0.4755, 0.0778, 0.0776], ["Cl", "1a", 0.5069, 0.872, 0.9212], ["Cl", "1a", 0.5115, 0.8848, 0.5786], ["Cl", "1a", 0.5289, 0.913, 0.2483], ["Cl", "1a", 0.5915, 0.5124, 0.7472], ["Cl", "1a", 0.6101, 0.5043, 0.4237], ["Cl", "1a", 0.6161, 0.4963, 0.0811], ["Cl", "1a", 0.7225, 0.914, 0.7542], ["Cl", "1a", 0.7503, 0.9583, 0.406], ["Cl", "1a", 0.7549, 0.9549, 0.0892], ["Cl", "1a", 0.767, 0.7251, 0.9072], ["Cl", "1a", 0.7723, 0.7473, 0.5949], ["Cl", "1a", 0.7901, 0.7129, 0.249], ["Cl", "1a", 0.8908, 0.3642, 0.4209], ["Cl", "1a", 0.9011, 0.3617, 0.0788], ["Cl", "1a", 0.9228, 0.3784, 0.7507], ["Cl", "1a", 0.9334, 0.1836, 0.251], ["Cl", "1a", 0.9661, 0.1953, 0.9092], ["Cl", "1a", 0.9658, 0.2019, 0.593]], "relaxed_in": "r²SCAN+U (U = 3 eV on W)", "starting_structure": "a calculated one from the Materials Project"}, "values": {"refractive_index_at_long_wavelengths": 2.33, "electronic_permittivity": 5.44, "refractive_index_at_589_nm": 2.36, "refractive_index_at_589_nm_by_polarisation": {"at 51° from c": 2.31, "at 30° from a": 2.33, "at 45° from c": 2.43}, "birefringence_at_long_wavelengths": 0.123, "birefringence_at_589_nm": 0.12, "abbe_number": null, "onset_of_direct_absorption_at_1_per_μm_eV": 1.08, "onset_above_band_gap_eV": 0.04, "onset_of_direct_absorption_at_10_per_μm_eV": 1.82, "direct_absorption_at_589_nm_per_μm": 8.4, "efficiency_of_an_ideal_solar_cell_0.5_μm_thick_by_direct_absorption_percent": 27.9}, "ground_state": {"method": "r²SCAN+U", "program": "dft", "energy_above_hull_meV_per_atom": 180, "magnetic_order": "ferrimagnetic", "kind_of_order_is_decided_in_this_method": false}, "notes_on_the_results": {"notes": ["Every transition is moved down by 0.27 eV, which makes the least direct gap 1.06 eV, as in HSE06. The band gap in HSE06 is 1.04 eV, and without a phonon or the flip of a spin nothing is absorbed between the two.", "The transition across r²SCAN+U's least direct gap, at a point near k = (0.3, −0.33, 0.25), is weak: its Kane energy 2|p|²/m is 0.05 eV, as a mean over polarisations. The first transition at that point whose mean Kane energy is 1 eV or more lies 1.49 eV higher.", "Some polarisation reaches 1 per μm at 1.06 eV, and at 1.36 eV all of them do, a spread of 0.30 eV. The first polarisation lies nearly perpendicular to the ab plane and the last at 33° from c, 27° apart. In between, the strongest absorption falls back to 0.19 per μm, at 1.25 eV.", "Up to 8 eV, the mean ε₂, smoothed by 0.1 eV, has 5 peaks, of which the lowest in energy and the most prominent are 2.3 at 1.8 eV, 2.7 at 2.5 eV, 3.5 at 5.5 eV and 3.9 at 7.1 eV.", "Light of 589 nm lies above the direct gap, so the index there is the real part of a complex one, which we haven't tested and which can change fast with the wavelength. The mean index doesn't rise from 656 nm to 486, where it is 2.33 and 2.24, so it has no Abbe number.", "Sunlight (AM1.5G) offers 46.1 mA/cm² above the band gap of 1.04 eV, of which a film 500 nm thick on a mirror, with no reflection at its front, absorbs 40.6. With only the radiative loss of a perfect absorber with that gap, a film's efficiency would be 27.9%.", "The remaining notes are on the crystal's structure and ground state.", "The crystal's relaxation began in space group P6_3/m with 52 atoms in the primitive cell, and didn't keep that symmetry.", "The lowest calculated mixture of competing phases rests on the fitted energy of W, with which that metal's compounds are usually off by 0.1 eV for each of its atoms, and seldom by over 0.3. Alloys and other metal-rich compounds of W are left out in r²SCAN+U, and one of them might lower the mixture.", "The magnetic order is undecided, since the lowest states are too close to rank with confidence. Its opposed W moments are equal, as in an antiferromagnet, and it counts as ferrimagnetic only because no symmetry relates their sites.", "A U works against bonds between atoms of Mo or W, and favours moments in their place. In this crystal, atoms of Mo or W have moments, and their polyhedra share edges or faces. Not all such neighbours really bond. But if these do, their moments, their couplings and the gap may be false, and a form with shorter bonds may be more stable."]}, "run_times": {"this_property": ["HSE06 single point with band energies, 2 runs (52 atoms, 4 k-points, bands at 9 k-points, spin-polarised): 6.6 to 6.8 min each on 32 vCPUs (Intel Xeon).", "PBEsol+U single point, 2 runs (52 atoms, 4 k-points, spin-polarised): 14 to 18 s each on 16 vCPUs (AMD EPYC).", "PBEsol+U search for the lowest filling of the orbitals (52 atoms, 4 k-points, spin-polarised, light settings): 49 s on 16 vCPUs (AMD EPYC).", "r²SCAN+U single point with independent-particle optics (52 atoms, 32 k-points, 510 bands, k·p interpolation between the k-points, spin-polarised): 8.8 min on 16 vCPUs (AMD EPYC).", "r²SCAN+U single point with independent-particle optics (52 atoms, 32 k-points, 1 k-point for the optics, 136 empty bands, spin-polarised): 15 min on 16 vCPUs (Intel Xeon).", "Together these used 14 vCPU-hours."]}}